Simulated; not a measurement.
{"series": "Guests at the coincidence interface of Cu(111) with Ti-terminated TiN(111)", "what_changes": "the guest", "about": "These values are gathered from the members' own records, and the series may have further members that aren't given here. A pair of members is compared in the methods that have both. The methods disagree on it if two put it in opposite orders, each by more than any stated margin, and it's otherwise too close to tell if one is within that margin. Signs are counted likewise. A percentage is null where the mean size is within the margin. Agreement between methods doesn't show that they're right.", "quantities": [{"quantity": "segregation energy, in eV: the guest's lowest form at the interface less its lowest in the bulk, so negative where it's bound", "methods_and_checks": [{"for": ["B", "C", "N", "O", "F", "Mg", "Al", "Si", "P", "S", "Cl", "Ti", "V", "Ni", "Zn", "Ga", "Ge", "Zr", "Nb", "Mo", "Ru", "Pd", "Ag", "In", "Sn", "Sb", "Hf", "Ta", "W", "Re", "Pt", "Bi"], "about": "r²SCAN relaxations, from a learned potential's search, with the other methods as single points on those structures, scaled to their own lattices. They're at 0 K, with one guest in a small periodic cell. In our tests on 6 cases at interfaces, twice the area moved the lowest segregation energy by 0.04 eV on average (8% of the mean size, and at most 0.11 eV), and the change in the work of separation by 0.07 eV on average (8% of the mean size, and at most 0.18 eV). Harder searches on other potentials found a form over 0.05 eV lower, in the bulk or at the interface, in none of 20 random cases, and on the faces in 4 of 20. None of those tests had a compound wire or SiO2. Too few measurements could be compared to pass or fail our segregation energies at interfaces. Against the only one, a loosely measured enthalpy at Al's interface with Al₂O₃, r²SCAN bound the guest too weakly, by 57% of the measured size."}, {"for": ["Cr", "Mn", "Fe", "Co"], "about": "r²SCAN relaxations, from a learned potential's search, with the other methods as single points on those structures, scaled to their own lattices. They're at 0 K, with one guest in a small periodic cell. In our tests on 6 cases at interfaces, twice the area moved the lowest segregation energy by 0.04 eV on average (8% of the mean size, and at most 0.11 eV), and the change in the work of separation by 0.07 eV on average (8% of the mean size, and at most 0.18 eV). Harder searches on other potentials found a form over 0.05 eV lower, in the bulk or at the interface, in none of 20 random cases, and on the faces in 4 of 20. None of those tests had a compound wire or SiO2. Too few measurements could be compared to pass or fail our segregation energies at interfaces. Against the only one, a loosely measured enthalpy at Al's interface with Al₂O₃, r²SCAN bound the guest too weakly, by 57% of the measured size."}], "members": [{"member": "B", "r²SCAN": -1.38, "PBEsol": -1.29, "RPBE": -1.25}, {"member": "C", "r²SCAN": -2.34, "PBEsol": -2.2, "RPBE": -2.19}, {"member": "N", "r²SCAN": -3.12, "PBEsol": -3.01, "RPBE": -2.9}, {"member": "O", "r²SCAN": -3.06, "PBEsol": -3.05, "RPBE": -2.86}, {"member": "F", "r²SCAN": -1.63, "PBEsol": -1.6, "RPBE": -1.45}, {"member": "Mg", "r²SCAN": -0.01, "PBEsol": -0.02, "RPBE": -0.06}, {"member": "Al", "r²SCAN": -0.16, "PBEsol": -0.12, "RPBE": -0.15}, {"member": "Si", "r²SCAN": -0.59, "PBEsol": -0.55, "RPBE": -0.54}, {"member": "P", "r²SCAN": -0.92, "PBEsol": -0.88, "RPBE": -0.86}, {"member": "S", "r²SCAN": -1.16, "PBEsol": -1.09, "RPBE": -1.15}, {"member": "Cl", "r²SCAN": -1.07, "PBEsol": -1.09, "RPBE": -1.01}, {"member": "Ti", "r²SCAN": -0.25, "PBEsol": -0.13, "RPBE": -0.21}, {"member": "V", "r²SCAN": -0.43, "PBEsol": -0.42, "RPBE": -0.38}, {"member": "Cr", "r²SCAN": -0.11, "PBEsol": -0.18, "RPBE": -0.11}, {"member": "Mn", "r²SCAN": 0.0, "RPBE": -0.04}, {"member": "Fe", "r²SCAN": -0.35, "PBEsol": -0.38, "RPBE": -0.33}, {"member": "Co", "r²SCAN": -0.21, "PBEsol": -0.44, "RPBE": -0.38}, {"member": "Ni", "r²SCAN": -0.24, "PBEsol": -0.22, "RPBE": -0.2}, {"member": "Zn", "r²SCAN": -0.08, "PBEsol": -0.07, "RPBE": -0.07}, {"member": "Ga", "r²SCAN": -0.31, "PBEsol": -0.29, "RPBE": -0.28}, {"member": "Ge", "r²SCAN": -0.57, "PBEsol": -0.55, "RPBE": -0.51}, {"member": "Zr", "r²SCAN": -0.15, "PBEsol": -0.11, "RPBE": -0.22}, {"member": "Nb", "r²SCAN": -0.63, "PBEsol": -0.54, "RPBE": -0.62}, {"member": "Mo", "r²SCAN": -1.0, "PBEsol": -0.89, "RPBE": -0.91}, {"member": "Ru", "r²SCAN": -1.01, "PBEsol": -0.92, "RPBE": -0.9}, {"member": "Pd", "r²SCAN": -0.26, "PBEsol": -0.27, "RPBE": -0.27}, {"member": "Ag", "r²SCAN": -0.03, "PBEsol": -0.04, "RPBE": -0.1}, {"member": "In", "r²SCAN": -0.15, "PBEsol": -0.18, "RPBE": -0.23}, {"member": "Sn", "r²SCAN": -0.36, "PBEsol": -0.38, "RPBE": -0.41}, {"member": "Sb", "r²SCAN": -0.52, "PBEsol": -0.55, "RPBE": -0.56}, {"member": "Hf", "r²SCAN": -0.05, "PBEsol": -0.01, "RPBE": -0.13}, {"member": "Ta", "r²SCAN": -0.51, "PBEsol": -0.42, "RPBE": -0.51}, {"member": "W", "r²SCAN": -0.94, "PBEsol": -0.83, "RPBE": -0.87}, {"member": "Re", "r²SCAN": -1.17, "PBEsol": -1.05, "RPBE": -1.06}, {"member": "Pt", "r²SCAN": -0.48, "PBEsol": -0.48, "RPBE": -0.47}, {"member": "Bi", "r²SCAN": -0.4, "PBEsol": -0.43, "RPBE": -0.47}], "agreement": {"margin": 0.05, "RPBE against r²SCAN": {"on_each_member's_sign": {"agree": 32, "disagree": 0, "too_close_to_tell": 4}, "on_each_pair's_order": {"agree": 557, "disagree": 1, "too_close_to_tell": 72}, "mean_difference": 0.0275, "mean_absolute_difference_as_percent_of_the_mean_size": 9.6, "mean_absolute_difference_in_changes_between_members_as_percent_of_their_mean_size": 12.4}, "PBEsol against r²SCAN": {"on_each_member's_sign": {"agree": 32, "disagree": 0, "too_close_to_tell": 3}, "on_each_pair's_order": {"agree": 528, "disagree": 3, "too_close_to_tell": 64}, "mean_difference": 0.0277, "mean_absolute_difference_as_percent_of_the_mean_size": 7.6, "mean_absolute_difference_in_changes_between_members_as_percent_of_their_mean_size": 9.6}}}, {"quantity": "change in the ideal work of separation, in eV for each guest, when the interface is parted into two free faces, with the guest on the face of the wire", "methods_and_checks": [{"for": ["B", "C", "N", "O", "F", "Mg", "Al", "Si", "P", "S", "Cl", "Ti", "V", "Ni", "Zn", "Ga", "Ge", "Zr", "Nb", "Mo", "Ru", "Pd", "Ag", "In", "Sn", "Sb", "Hf", "Ta", "W", "Pt"], "about": "r²SCAN relaxations, from a learned potential's search, with the other methods as single points on those structures, scaled to their own lattices. They're at 0 K, with one guest in a small periodic cell. In our tests on 6 cases at interfaces, twice the area moved the lowest segregation energy by 0.04 eV on average (8% of the mean size, and at most 0.11 eV), and the change in the work of separation by 0.07 eV on average (8% of the mean size, and at most 0.18 eV). Harder searches on other potentials found a form over 0.05 eV lower, in the bulk or at the interface, in none of 20 random cases, and on the faces in 4 of 20. None of those tests had a compound wire or SiO2. This sort missed its lab check, of the sign of a guest's effect on adhesion. With the guest in the lowest form that counted on either face, r²SCAN (in some cases r²SCAN+rVV10) had the right sign in 12 of 13 cases where it lowers a measured adhesion, and in 6 of 11 where it raises one (3 of 11 before we found values on oxides' faces unsound, and stopped counting them). With the guest kept on the wire's face those were 9 of 13 and 9 of 11. Most of the measurements are loose, and a bare face can be far more reactive than a real one."}, {"for": ["Cr", "Mn", "Fe", "Co"], "about": "r²SCAN relaxations, from a learned potential's search, with the other methods as single points on those structures, scaled to their own lattices. They're at 0 K, with one guest in a small periodic cell. In our tests on 6 cases at interfaces, twice the area moved the lowest segregation energy by 0.04 eV on average (8% of the mean size, and at most 0.11 eV), and the change in the work of separation by 0.07 eV on average (8% of the mean size, and at most 0.18 eV). Harder searches on other potentials found a form over 0.05 eV lower, in the bulk or at the interface, in none of 20 random cases, and on the faces in 4 of 20. None of those tests had a compound wire or SiO2. This sort missed its lab check, of the sign of a guest's effect on adhesion. With the guest in the lowest form that counted on either face, r²SCAN (in some cases r²SCAN+rVV10) had the right sign in 12 of 13 cases where it lowers a measured adhesion, and in 6 of 11 where it raises one (3 of 11 before we found values on oxides' faces unsound, and stopped counting them). With the guest kept on the wire's face those were 9 of 13 and 9 of 11. Most of the measurements are loose, and a bare face can be far more reactive than a real one."}], "members": [{"member": "B", "note": "In r²SCAN, PBEsol and RPBE, on the faces, the cell without the guest is magnetic, and the guest can change its moments. The clean Cu parts more easily within itself, so this isn't where the joint would break, and its own atoms may also gain by staying on the other face.", "r²SCAN": 1.02, "PBEsol": 0.94, "RPBE": 1.03}, {"member": "C", "note": "In r²SCAN, PBEsol and RPBE, on the faces, the cell without the guest is magnetic, and the guest can change its moments. The clean Cu parts more easily within itself, so this isn't where the joint would break, and its own atoms may also gain by staying on the other face.", "r²SCAN": 2.07, "PBEsol": 1.92, "RPBE": 2.0}, {"member": "N", "note": "In r²SCAN, PBEsol and RPBE, on the faces, the cell without the guest is magnetic, and the guest can change its moments. The clean Cu parts more easily within itself, so this isn't where the joint would break, and its own atoms may also gain by staying on the other face.", "r²SCAN": 2.45, "PBEsol": 2.31, "RPBE": 2.21}, {"member": "O", "note": "In r²SCAN, PBEsol and RPBE, on the faces, the cell without the guest is magnetic, and the guest can change its moments. The clean Cu parts more easily within itself, so this isn't where the joint would break, and its own atoms may also gain by staying on the other face.", "r²SCAN": 1.2, "PBEsol": 1.05, "RPBE": 1.04}, {"member": "F", "note": "In r²SCAN, PBEsol and RPBE, on the faces, the cell without the guest is magnetic, and the guest can change its moments. The clean Cu parts more easily within itself, so this isn't where the joint would break, and its own atoms may also gain by staying on the other face.", "r²SCAN": -0.79, "PBEsol": -0.89, "RPBE": -0.78}, {"member": "Mg", "note": "In r²SCAN, PBEsol and RPBE, on the faces, the cell without the guest is magnetic, and the guest can change its moments. The clean Cu parts more easily within itself, so this isn't where the joint would break, and its own atoms may also gain by staying on the other face.", "r²SCAN": -0.59, "PBEsol": -0.61, "RPBE": -0.3}, {"member": "Al", "note": "In r²SCAN, PBEsol and RPBE, on the faces, the cell without the guest is magnetic, and the guest can change its moments. The clean Cu parts more easily within itself, so this isn't where the joint would break, and its own atoms may also gain by staying on the other face.", "r²SCAN": -0.01, "PBEsol": -0.06, "RPBE": 0.13}, {"member": "Si", "note": "In r²SCAN, PBEsol and RPBE, on the faces, the cell without the guest is magnetic, and the guest can change its moments. The clean Cu parts more easily within itself, so this isn't where the joint would break, and its own atoms may also gain by staying on the other face.", "r²SCAN": 0.15, "PBEsol": 0.16, "RPBE": 0.25}, {"member": "P", "note": "In r²SCAN, PBEsol and RPBE, on the faces, the cell without the guest is magnetic, and the guest can change its moments. The clean Cu parts more easily within itself, so this isn't where the joint would break, and its own atoms may also gain by staying on the other face.", "r²SCAN": -0.09, "PBEsol": -0.01, "RPBE": 0.07}, {"member": "S", "note": "In r²SCAN, PBEsol and RPBE, on the faces, the cell without the guest is magnetic, and the guest can change its moments. The clean Cu parts more easily within itself, so this isn't where the joint would break, and its own atoms may also gain by staying on the other face.", "r²SCAN": -1.05, "PBEsol": -0.87, "RPBE": -0.85}, {"member": "Cl", "note": "In r²SCAN, PBEsol and RPBE, on the faces, the cell without the guest is magnetic, and the guest can change its moments. The clean Cu parts more easily within itself, so this isn't where the joint would break, and its own atoms may also gain by staying on the other face.", "r²SCAN": -2.75, "PBEsol": -2.5, "RPBE": -2.42}, {"member": "Ti", "note": "In r²SCAN, PBEsol and RPBE, on the faces, the cell without the guest is magnetic, and the guest can change its moments. The clean Cu parts more easily within itself, so this isn't where the joint would break, and its own atoms may also gain by staying on the other face.", "r²SCAN": 0.23, "PBEsol": 0.11, "RPBE": 0.2}, {"member": "V", "note": "In r²SCAN, PBEsol and RPBE, on the faces, the cell without the guest is magnetic, and the guest can change its moments. The clean Cu parts more easily within itself, so this isn't where the joint would break, and its own atoms may also gain by staying on the other face.", "r²SCAN": 0.43, "PBEsol": 0.43, "RPBE": 0.39}, {"member": "Cr", "r²SCAN": 0.0, "PBEsol": 0.28, "RPBE": 0.19}, {"member": "Mn", "r²SCAN": -0.13, "RPBE": 0.03}, {"member": "Fe", "r²SCAN": 0.34, "PBEsol": 0.42, "RPBE": 0.36}, {"member": "Co", "r²SCAN": 0.22, "PBEsol": 0.51, "RPBE": 0.41}, {"member": "Ni", "note": "In r²SCAN, PBEsol and RPBE, on the faces, the cell without the guest is magnetic, and the guest can change its moments. The clean Cu parts more easily within itself, so this isn't where the joint would break, and its own atoms may also gain by staying on the other face.", "r²SCAN": 0.27, "PBEsol": 0.25, "RPBE": 0.22}, {"member": "Zn", "note": "In r²SCAN, PBEsol and RPBE, on the faces, the cell without the guest is magnetic, and the guest can change its moments. The clean Cu parts more easily within itself, so this isn't where the joint would break, and its own atoms may also gain by staying on the other face.", "r²SCAN": -0.17, "PBEsol": -0.18, "RPBE": -0.13}, {"member": "Ga", "note": "In r²SCAN, PBEsol and RPBE, on the faces, the cell without the guest is magnetic, and the guest can change its moments. The clean Cu parts more easily within itself, so this isn't where the joint would break, and its own atoms may also gain by staying on the other face.", "r²SCAN": -0.17, "PBEsol": -0.17, "RPBE": -0.08}, {"member": "Ge", "note": "In r²SCAN, PBEsol and RPBE, on the faces, the cell without the guest is magnetic, and the guest can change its moments. The clean Cu parts more easily within itself, so this isn't where the joint would break, and its own atoms may also gain by staying on the other face.", "r²SCAN": -0.26, "PBEsol": -0.22, "RPBE": -0.12}, {"member": "Zr", "note": "In r²SCAN, PBEsol and RPBE, on the faces, the cell without the guest is magnetic, and the guest can change its moments. The clean Cu parts more easily within itself, so this isn't where the joint would break, and its own atoms may also gain by staying on the other face.", "r²SCAN": -0.21, "PBEsol": -0.21, "RPBE": 0.22}, {"member": "Nb", "note": "In r²SCAN, PBEsol and RPBE, on the faces, the cell without the guest is magnetic, and the guest can change its moments. The clean Cu parts more easily within itself, so this isn't where the joint would break, and its own atoms may also gain by staying on the other face.", "r²SCAN": 0.6, "PBEsol": 0.51, "RPBE": 0.59}, {"member": "Mo", "note": "In r²SCAN, PBEsol and RPBE, on the faces, the cell without the guest is magnetic, and the guest can change its moments. The clean Cu parts more easily within itself, so this isn't where the joint would break, and its own atoms may also gain by staying on the other face.", "r²SCAN": 1.03, "PBEsol": 0.92, "RPBE": 0.94}, {"member": "Ru", "note": "In r²SCAN, PBEsol and RPBE, on the faces, the cell without the guest is magnetic, and the guest can change its moments. The clean Cu parts more easily within itself, so this isn't where the joint would break, and its own atoms may also gain by staying on the other face.", "r²SCAN": 1.15, "PBEsol": 1.07, "RPBE": 1.03}, {"member": "Pd", "note": "In r²SCAN, PBEsol and RPBE, on the faces, the cell without the guest is magnetic, and the guest can change its moments. The clean Cu parts more easily within itself, so this isn't where the joint would break, and its own atoms may also gain by staying on the other face.", "r²SCAN": 0.07, "PBEsol": 0.13, "RPBE": 0.13}, {"member": "Ag", "note": "In r²SCAN, PBEsol and RPBE, on the faces, the cell without the guest is magnetic, and the guest can change its moments. The clean Cu parts more easily within itself, so this isn't where the joint would break, and its own atoms may also gain by staying on the other face.", "r²SCAN": -0.55, "PBEsol": -0.5, "RPBE": -0.41}, {"member": "In", "note": "In r²SCAN, PBEsol and RPBE, on the faces, the cell without the guest is magnetic, and the guest can change its moments. The clean Cu parts more easily within itself, so this isn't where the joint would break, and its own atoms may also gain by staying on the other face.", "r²SCAN": -1.09, "PBEsol": -1.02, "RPBE": -0.79}, {"member": "Sn", "note": "In r²SCAN, PBEsol and RPBE, on the faces, the cell without the guest is magnetic, and the guest can change its moments. The clean Cu parts more easily within itself, so this isn't where the joint would break, and its own atoms may also gain by staying on the other face.", "r²SCAN": -1.15, "PBEsol": -1.05, "RPBE": -0.78}, {"member": "Sb", "note": "In r²SCAN, PBEsol and RPBE, on the faces, the cell without the guest is magnetic, and the guest can change its moments. The clean Cu parts more easily within itself, so this isn't where the joint would break, and its own atoms may also gain by staying on the other face.", "r²SCAN": -1.42, "PBEsol": -1.25, "RPBE": -0.97}, {"member": "Hf", "note": "In r²SCAN, PBEsol and RPBE, on the faces, the cell without the guest is magnetic, and the guest can change its moments. The clean Cu parts more easily within itself, so this isn't where the joint would break, and its own atoms may also gain by staying on the other face.", "r²SCAN": -0.05, "PBEsol": -0.1, "RPBE": 0.04}, {"member": "Ta", "note": "In r²SCAN, PBEsol and RPBE, on the faces, the cell without the guest is magnetic, and the guest can change its moments. The clean Cu parts more easily within itself, so this isn't where the joint would break, and its own atoms may also gain by staying on the other face.", "r²SCAN": 0.5, "PBEsol": 0.41, "RPBE": 0.5}, {"member": "W", "note": "In r²SCAN, PBEsol and RPBE, on the faces, the cell without the guest is magnetic, and the guest can change its moments. The clean Cu parts more easily within itself, so this isn't where the joint would break, and its own atoms may also gain by staying on the other face.", "r²SCAN": 0.98, "PBEsol": 0.87, "RPBE": 0.91}, {"member": "Pt", "note": "In r²SCAN, PBEsol and RPBE, on the faces, the cell without the guest is magnetic, and the guest can change its moments. The clean Cu parts more easily within itself, so this isn't where the joint would break, and its own atoms may also gain by staying on the other face.", "r²SCAN": 0.32, "PBEsol": 0.37, "RPBE": 0.38}], "agreement": {"margin": 0.05, "RPBE against r²SCAN": {"on_each_member's_sign": {"agree": 28, "disagree": 2, "too_close_to_tell": 4}, "on_each_pair's_order": {"agree": 510, "disagree": 7, "too_close_to_tell": 44}, "mean_difference": 0.0909, "mean_absolute_difference_as_percent_of_the_mean_size": 20.6, "mean_absolute_difference_in_changes_between_members_as_percent_of_their_mean_size": 17.7}, "PBEsol against r²SCAN": {"on_each_member's_sign": {"agree": 29, "disagree": 0, "too_close_to_tell": 4}, "on_each_pair's_order": {"agree": 488, "disagree": 7, "too_close_to_tell": 33}, "mean_difference": 0.0103, "mean_absolute_difference_as_percent_of_the_mean_size": 13.2, "mean_absolute_difference_in_changes_between_members_as_percent_of_their_mean_size": 12.5}}}, {"quantity": "change in the ideal work of separation, in eV for each guest, when the interface is parted into two free faces, with the guest on the face of the other material", "methods_and_checks": [{"for": ["B", "C", "N", "O", "F", "Mg", "Al", "Si", "P", "S", "Cl", "Ti", "V", "Ni", "Zn", "Ga", "Ge", "Zr", "Nb", "Mo", "Ru", "Pd", "Ag", "In", "Sn", "Sb", "Hf", "Ta", "W", "Pt"], "about": "r²SCAN relaxations, from a learned potential's search, with the other methods as single points on those structures, scaled to their own lattices. They're at 0 K, with one guest in a small periodic cell. In our tests on 6 cases at interfaces, twice the area moved the lowest segregation energy by 0.04 eV on average (8% of the mean size, and at most 0.11 eV), and the change in the work of separation by 0.07 eV on average (8% of the mean size, and at most 0.18 eV). Harder searches on other potentials found a form over 0.05 eV lower, in the bulk or at the interface, in none of 20 random cases, and on the faces in 4 of 20. None of those tests had a compound wire or SiO2. This sort missed its lab check, of the sign of a guest's effect on adhesion. With the guest in the lowest form that counted on either face, r²SCAN (in some cases r²SCAN+rVV10) had the right sign in 12 of 13 cases where it lowers a measured adhesion, and in 6 of 11 where it raises one (3 of 11 before we found values on oxides' faces unsound, and stopped counting them). With the guest kept on the wire's face those were 9 of 13 and 9 of 11. Most of the measurements are loose, and a bare face can be far more reactive than a real one."}, {"for": ["Cr", "Mn", "Fe", "Co"], "about": "r²SCAN relaxations, from a learned potential's search, with the other methods as single points on those structures, scaled to their own lattices. They're at 0 K, with one guest in a small periodic cell. In our tests on 6 cases at interfaces, twice the area moved the lowest segregation energy by 0.04 eV on average (8% of the mean size, and at most 0.11 eV), and the change in the work of separation by 0.07 eV on average (8% of the mean size, and at most 0.18 eV). Harder searches on other potentials found a form over 0.05 eV lower, in the bulk or at the interface, in none of 20 random cases, and on the faces in 4 of 20. None of those tests had a compound wire or SiO2. This sort missed its lab check, of the sign of a guest's effect on adhesion. With the guest in the lowest form that counted on either face, r²SCAN (in some cases r²SCAN+rVV10) had the right sign in 12 of 13 cases where it lowers a measured adhesion, and in 6 of 11 where it raises one (3 of 11 before we found values on oxides' faces unsound, and stopped counting them). With the guest kept on the wire's face those were 9 of 13 and 9 of 11. Most of the measurements are loose, and a bare face can be far more reactive than a real one."}], "members": [{"member": "B", "note": "In r²SCAN, PBEsol and RPBE, on the faces, the cell without the guest is magnetic, and the guest can change its moments. The clean Cu parts more easily within itself, so this isn't where the joint would break, and its own atoms may also gain by staying on the other face.", "r²SCAN": 0.47, "PBEsol": 0.49, "RPBE": 0.48}, {"member": "C", "note": "In r²SCAN, PBEsol and RPBE, on the faces, the cell without the guest is magnetic, and the guest can change its moments. The clean Cu parts more easily within itself, so this isn't where the joint would break, and its own atoms may also gain by staying on the other face.", "r²SCAN": -0.17, "PBEsol": -0.16, "RPBE": -0.24}, {"member": "N", "note": "In r²SCAN, PBEsol and RPBE, on the faces, the cell without the guest is magnetic, and the guest can change its moments. The clean Cu parts more easily within itself, so this isn't where the joint would break, and its own atoms may also gain by staying on the other face.", "r²SCAN": -1.4, "PBEsol": -1.47, "RPBE": -1.57}, {"member": "O", "note": "In r²SCAN, PBEsol and RPBE, on the faces, the cell without the guest is magnetic, and the guest can change its moments. The clean Cu parts more easily within itself, so this isn't where the joint would break, and its own atoms may also gain by staying on the other face.", "r²SCAN": -2.53, "PBEsol": -2.71, "RPBE": -2.58}, {"member": "F", "note": "In r²SCAN, PBEsol and RPBE, on the faces, the cell without the guest is magnetic, and the guest can change its moments. The clean Cu parts more easily within itself, so this isn't where the joint would break, and its own atoms may also gain by staying on the other face.", "r²SCAN": -3.11, "PBEsol": -3.29, "RPBE": -3.06}, {"member": "Mg", "note": "In r²SCAN, PBEsol and RPBE, on the faces, the cell without the guest is magnetic, and the guest can change its moments. The clean Cu parts more easily within itself, so this isn't where the joint would break, and its own atoms may also gain by staying on the other face.", "r²SCAN": -0.25, "PBEsol": -0.33, "RPBE": -0.04}, {"member": "Al", "note": "In r²SCAN, PBEsol and RPBE, on the faces, the cell without the guest is magnetic, and the guest can change its moments. The clean Cu parts more easily within itself, so this isn't where the joint would break, and its own atoms may also gain by staying on the other face.", "r²SCAN": 0.95, "PBEsol": 0.93, "RPBE": 0.93}, {"member": "Si", "note": "In r²SCAN, PBEsol and RPBE, on the faces, the cell without the guest is magnetic, and the guest can change its moments. The clean Cu parts more easily within itself, so this isn't where the joint would break, and its own atoms may also gain by staying on the other face.", "r²SCAN": 0.57, "PBEsol": 0.63, "RPBE": 0.38}, {"member": "P", "note": "In r²SCAN, PBEsol and RPBE, on the faces, the cell without the guest is magnetic, and the guest can change its moments. The clean Cu parts more easily within itself, so this isn't where the joint would break, and its own atoms may also gain by staying on the other face.", "r²SCAN": -1.2, "PBEsol": -1.05, "RPBE": -1.33}, {"member": "S", "note": "In r²SCAN, PBEsol and RPBE, on the faces, the cell without the guest is magnetic, and the guest can change its moments. The clean Cu parts more easily within itself, so this isn't where the joint would break, and its own atoms may also gain by staying on the other face.", "r²SCAN": -3.16, "PBEsol": -2.99, "RPBE": -3.03}, {"member": "Cl", "note": "In r²SCAN, PBEsol and RPBE, on the faces, the cell without the guest is magnetic, and the guest can change its moments. The clean Cu parts more easily within itself, so this isn't where the joint would break, and its own atoms may also gain by staying on the other face.", "r²SCAN": -4.41, "PBEsol": -4.29, "RPBE": -4.11}, {"member": "Ti", "note": "In r²SCAN, PBEsol and RPBE, on the faces, the cell without the guest is magnetic, and the guest can change its moments. The clean Cu parts more easily within itself, so this isn't where the joint would break, and its own atoms may also gain by staying on the other face.", "r²SCAN": 0.69, "PBEsol": 1.04, "RPBE": 0.87}, {"member": "V", "note": "In r²SCAN, PBEsol and RPBE, on the faces, the cell without the guest is magnetic, and the guest can change its moments. The clean Cu parts more easily within itself, so this isn't where the joint would break, and its own atoms may also gain by staying on the other face.", "r²SCAN": 0.33, "PBEsol": 0.76, "RPBE": 0.48}, {"member": "Cr", "r²SCAN": 0.03, "PBEsol": 0.48, "RPBE": 0.2}, {"member": "Mn", "r²SCAN": 0.36, "RPBE": 0.39}, {"member": "Fe", "r²SCAN": 0.56, "PBEsol": 0.69, "RPBE": 0.37}, {"member": "Co", "r²SCAN": 0.46, "PBEsol": 0.54, "RPBE": 0.24}, {"member": "Ni", "note": "In r²SCAN, PBEsol and RPBE, on the faces, the cell without the guest is magnetic, and the guest can change its moments. The clean Cu parts more easily within itself, so this isn't where the joint would break, and its own atoms may also gain by staying on the other face.", "r²SCAN": 0.49, "PBEsol": 0.52, "RPBE": 0.18}, {"member": "Zn", "note": "In r²SCAN, PBEsol and RPBE, on the faces, the cell without the guest is magnetic, and the guest can change its moments. The clean Cu parts more easily within itself, so this isn't where the joint would break, and its own atoms may also gain by staying on the other face.", "r²SCAN": 0.17, "PBEsol": 0.12, "RPBE": -0.09}, {"member": "Ga", "note": "In r²SCAN, PBEsol and RPBE, on the faces, the cell without the guest is magnetic, and the guest can change its moments. The clean Cu parts more easily within itself, so this isn't where the joint would break, and its own atoms may also gain by staying on the other face.", "r²SCAN": 0.28, "PBEsol": 0.3, "RPBE": 0.13}, {"member": "Ge", "note": "In r²SCAN, PBEsol and RPBE, on the faces, the cell without the guest is magnetic, and the guest can change its moments. The clean Cu parts more easily within itself, so this isn't where the joint would break, and its own atoms may also gain by staying on the other face.", "r²SCAN": -0.27, "PBEsol": -0.18, "RPBE": -0.37}, {"member": "Zr", "note": "In r²SCAN, PBEsol and RPBE, on the faces, the cell without the guest is magnetic, and the guest can change its moments. The clean Cu parts more easily within itself, so this isn't where the joint would break, and its own atoms may also gain by staying on the other face.", "r²SCAN": 0.32, "PBEsol": 0.73, "RPBE": 0.75}, {"member": "Nb", "note": "In r²SCAN, PBEsol and RPBE, on the faces, the cell without the guest is magnetic, and the guest can change its moments. The clean Cu parts more easily within itself, so this isn't where the joint would break, and its own atoms may also gain by staying on the other face.", "r²SCAN": 0.72, "PBEsol": 1.21, "RPBE": 1.0}, {"member": "Mo", "note": "In r²SCAN, PBEsol and RPBE, on the faces, the cell without the guest is magnetic, and the guest can change its moments. The clean Cu parts more easily within itself, so this isn't where the joint would break, and its own atoms may also gain by staying on the other face.", "r²SCAN": 1.04, "PBEsol": 1.31, "RPBE": 1.04}, {"member": "Ru", "note": "In r²SCAN, PBEsol and RPBE, on the faces, the cell without the guest is magnetic, and the guest can change its moments. The clean Cu parts more easily within itself, so this isn't where the joint would break, and its own atoms may also gain by staying on the other face.", "r²SCAN": 0.25, "PBEsol": 0.26, "RPBE": -0.02}, {"member": "Pd", "note": "In r²SCAN, PBEsol and RPBE, on the faces, the cell without the guest is magnetic, and the guest can change its moments. The clean Cu parts more easily within itself, so this isn't where the joint would break, and its own atoms may also gain by staying on the other face.", "r²SCAN": -0.03, "PBEsol": 0.05, "RPBE": -0.25}, {"member": "Ag", "note": "In r²SCAN, PBEsol and RPBE, on the faces, the cell without the guest is magnetic, and the guest can change its moments. The clean Cu parts more easily within itself, so this isn't where the joint would break, and its own atoms may also gain by staying on the other face.", "r²SCAN": -0.64, "PBEsol": -0.58, "RPBE": -0.82}, {"member": "In", "note": "In r²SCAN, PBEsol and RPBE, on the faces, the cell without the guest is magnetic, and the guest can change its moments. The clean Cu parts more easily within itself, so this isn't where the joint would break, and its own atoms may also gain by staying on the other face.", "r²SCAN": -0.78, "PBEsol": -0.66, "RPBE": -0.71}, {"member": "Sn", "note": "In r²SCAN, PBEsol and RPBE, on the faces, the cell without the guest is magnetic, and the guest can change its moments. The clean Cu parts more easily within itself, so this isn't where the joint would break, and its own atoms may also gain by staying on the other face.", "r²SCAN": -1.08, "PBEsol": -0.92, "RPBE": -0.94}, {"member": "Sb", "note": "In r²SCAN, PBEsol and RPBE, on the faces, the cell without the guest is magnetic, and the guest can change its moments. The clean Cu parts more easily within itself, so this isn't where the joint would break, and its own atoms may also gain by staying on the other face.", "r²SCAN": -2.12, "PBEsol": -1.83, "RPBE": -1.84}, {"member": "Hf", "note": "In r²SCAN, PBEsol and RPBE, on the faces, the cell without the guest is magnetic, and the guest can change its moments. The clean Cu parts more easily within itself, so this isn't where the joint would break, and its own atoms may also gain by staying on the other face.", "r²SCAN": 1.01, "PBEsol": 1.2, "RPBE": 1.21}, {"member": "Ta", "note": "In r²SCAN, PBEsol and RPBE, on the faces, the cell without the guest is magnetic, and the guest can change its moments. The clean Cu parts more easily within itself, so this isn't where the joint would break, and its own atoms may also gain by staying on the other face.", "r²SCAN": 1.38, "PBEsol": 1.71, "RPBE": 1.51}, {"member": "W", "note": "In r²SCAN, PBEsol and RPBE, on the faces, the cell without the guest is magnetic, and the guest can change its moments. The clean Cu parts more easily within itself, so this isn't where the joint would break, and its own atoms may also gain by staying on the other face.", "r²SCAN": 1.63, "PBEsol": 1.8, "RPBE": 1.52}, {"member": "Pt", "note": "In r²SCAN, PBEsol and RPBE, on the faces, the cell without the guest is magnetic, and the guest can change its moments. The clean Cu parts more easily within itself, so this isn't where the joint would break, and its own atoms may also gain by staying on the other face.", "r²SCAN": -0.01, "PBEsol": 0.03, "RPBE": -0.28}], "agreement": {"margin": 0.05, "RPBE against r²SCAN": {"on_each_member's_sign": {"agree": 28, "disagree": 1, "too_close_to_tell": 5}, "on_each_pair's_order": {"agree": 512, "disagree": 21, "too_close_to_tell": 28}, "mean_difference": -0.00441, "mean_absolute_difference_as_percent_of_the_mean_size": 17.2, "mean_absolute_difference_in_changes_between_members_as_percent_of_their_mean_size": 15.6}, "PBEsol against r²SCAN": {"on_each_member's_sign": {"agree": 30, "disagree": 0, "too_close_to_tell": 3}, "on_each_pair's_order": {"agree": 495, "disagree": 14, "too_close_to_tell": 19}, "mean_difference": 0.126, "mean_absolute_difference_as_percent_of_the_mean_size": 16.3, "mean_absolute_difference_in_changes_between_members_as_percent_of_their_mean_size": 13.2}}}]}